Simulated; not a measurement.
{"formula": "CsIrTeO6", "space_group": "Imma", "property": "Mössbauer parameters", "of": {"nucleus": "193Ir"}, "method": {"name": "r²SCAN", "program": "dft", "known_error": "These runs use the DFT code's usual PAW data, as the ground state did."}, "notes": ["The hyperfine field rests on the calculated magnetic order, leaves out its orbital and dipolar parts, which can be as large, and isn't given as a value. It has hardly been tested at this nucleus, and may be several times off.", "Spin–orbit coupling is left out, which can move the gradients at and beside Ir and Te. In our tests it moved some heavy elements' by next to nothing, and Bi's in Bi₂Se₃ by over half.", "The gradients are those of the magnetic state, whose order, uneven filling of the orbitals or slight distortion can give a site a gradient or an asymmetry that the structure's symmetry forbids.", "The gradient at Ir depends on how its open d shell is filled, which spin–orbit coupling, left out here, can change. In our tests on four salts of Fe with nearly degenerate d orbitals, the splittings were mostly 1.6 to 3 times too large.", "The remaining notes are on the crystal's structure and ground state.", "The magnetic orders were compared without spin–orbit coupling, which is strong on Ir, and can change which is lowest.", "r²SCAN can choose the wrong magnetic order, or give one to a crystal that really has none."], "caution": "The crystal's structure or ground state is in some doubt; see the notes after the results.", "values": {"sites": {"Ir": {"isomer_shift_mm_per_s": -0.2, "quadrupole_splitting_mm_per_s": -4.95, "Vzz_1e21_V_per_m2": -31.4, "asymmetry": 0.36, "Vzz_axis": "at 50° to its shortest bond (to O)", "contact_hyperfine_field_T": null}}}, "structure": {"cell": {"a": 7.121, "b": 7.274, "c": 10.141}, "sites": [["Cs", "4e", 0, 0.25, 0.6238], ["Ir", "4c", 0.25, 0.25, 0.25], ["Te", "4a", 0, 0, 0], ["O", "4e", 0, 0.25, 0.3165], ["O", "4e", 0, 0.25, 0.9309], ["O", "16j", 0.1975, 0.0496, 0.1244]], "relaxed_in": "r²SCAN", "starting_structure": "a calculated one from the Alexandria database"}, "ground_state": {"method": "r²SCAN", "program": "dft", "energy_above_hull_meV_per_atom": 3, "magnetic_order": "antiferromagnetic"}, "notes_on_the_results": {"notes": ["The parameters are for atoms at rest. Velocities are for the γ ray of 73 keV. The splitting has the sign of eQVzz, for the ground level's tabulated quadrupole moment Q of +751 mb (Stone, IAEA, INDC(NDS)-0833, 2021).", "At Ir the calculation gives a contact hyperfine field of size 54.3 T.", "By Löwdin's projections in the DFT code, Ir's d orbitals hold 6.71 electrons, and dxy + dx²−y² − (dxz + dyz)/2 − dz² is −0.38, with z along the axis of Vzz. These counts move charge from anions to cations, so they compare only between sites with like neighbours, and to about 0.03 electron. A positive imbalance makes Vzz more positive, but uneven p orbitals, which aren't counted, often outweigh it.", "The isomer shift is against Ir metal, from the density at the nucleus by a straight line that is fitted to the measured shifts of 7 sites. So few sites make the known error itself unsure, and five of them are complex ions, which we calculated in salts of our own choice.", "The remaining notes are on the crystal's structure and ground state.", "The ground state's band edges weren't searched for again with spin–orbit coupling, so its gap with that may be too wide.", "Without a U, the gap in r²SCAN of a compound with moments on an open d shell can be several times too narrow.", "By the formula's charges, its Ir has four 5d electrons, and in an octahedron spin–orbit coupling usually leaves such an ion with no moment (J = 0). So the real crystal may well have no moments on Ir, and no order of them. In our tests K₂OsBr₆ and Ba₂YIrO₆ kept their moments even with the coupling, though both are really non-magnetic (Warzanowski et al., doi:10.1103/PhysRevB.108.125120, 2023; and Hammerath et al., arXiv:1707.06027, 2017)."]}, "run_times": {"this_property": ["r²SCAN single point with electric field gradients (36 atoms, 72 k-points, spin-polarised): 3.3 min on 4 vCPUs (Intel Xeon).", "r²SCAN single point (36 atoms, 72 k-points, spin-polarised): 2.0 min on 16 vCPUs (Intel Xeon).", "Together these used 46 vCPU-minutes."]}}